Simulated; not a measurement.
{"formula": "CsCu2I3", "space_group": "Cmcm", "property": "the gap in a hybrid made for molecules, with unscreened exchange at long range", "method": {"name": "a long-range corrected hybrid, starting from the crystal as relaxed in r²SCAN+rVV10", "program": "dft", "settings": {"hybrid": "LC-wPBE"}, "run_in": "LC-ωPBE", "as_run": ["The DFT code calculated the crystal as relaxed in r²SCAN+rVV10, with no atom moved, in LC-ωPBE, which has no exact exchange at short range and 100% at long range, on PBE."], "in_general": "CAM-B3LYP (Yanai et al., 2004) and LC-ωPBE (Vydrov and Scuseria, 2006) lack a crystal's screening. Spin–orbit coupling and zero-point motion are left out. Allowing for those, in our tests CAM-B3LYP's gaps were 1 to 3 eV too wide in semiconductors and main-group oxides, and LC-ωPBE's 4 to 5, reaching 5 and 7 with partly filled d shells. CAM-B3LYP was within about 1 eV in alkali halides and alkaline-earth fluorides. The DFT code gives the levels and the moments. Our own scripts find the band edges, taking levels between the k-mesh's points from a like hybrid of shorter range.", "caveats": ["Spin–orbit coupling, which is left out, may narrow this gap. In our tests on 207 iodides, pooled over methods from PBE and r²SCAN to hybrids and G₀W₀, it took 0.2 eV off the gap in the median, and up to 0.5."]}, "notes": ["The DFT code calculated the crystal as relaxed in r²SCAN+rVV10, with no atom moved, in LC-ωPBE, which has no exact exchange at short range and 100% at long range, on PBE."], "structure": {"cell": {"a": 10.077, "b": 13.066, "c": 6.178}, "sites": [["Cs", "4c", 0, 0.1625, 0.25], ["Cu", "8e", 0.3709, 0, 0], ["I", "4c", 0, 0.63, 0.25], ["I", "8g", 0.2219, 0.8846, 0.25]], "relaxed_in": "r²SCAN+rVV10", "starting_structure": "a measured one from the Crystallography Open Database"}, "values": {"band_gap_by_LC-ωPBE_in_eV": 7.93}, "notes_on_the_results": {"notes": ["Band gap (LC-ωPBE): 7.93 eV, direct, at Γ. Spin–orbit coupling, which is left out, may narrow this gap. In our tests on 207 iodides, pooled over methods from PBE and r²SCAN to hybrids and G₀W₀, it took 0.2 eV off the gap in the median, and up to 0.5. r²SCAN+rVV10's own gap is 2.35 eV, and direct."]}, "run_times": {"this_calculation": ["LC-ωPBE single point (12 atoms, 36 k-points): 2.1 min on 16 vCPUs (Intel Xeon).", "The DFT code, double-range-separated hybrid single point with band energies (12 atoms, 36 k-points, bands at 2 k-points): 3.2 min on 16 vCPUs (Intel Xeon).", "Together these used 85 vCPU-minutes."]}}